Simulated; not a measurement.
{"formula": "PtTe2", "space_group": "P-3m1", "property": "electron–phonon coupling and superconductivity", "method": {"name": "Harmonic phonons and their coupling to the electrons by linear response in PBEsol, with spin–orbit coupling, and then the isotropic Eliashberg equations, with an assumed μ* of 0.13, the conventional value (arXiv:cond-mat/9604124), which we take at the phonons' root mean square energy", "program": "dft", "known_error": "In our tests on 11 heavy superconductors it gave 0.4 to 3.4 times the measured transition temperatures, and typically 0.8 times."}, "notes": ["The mesh of phonons stands for a supercell 12 Å wide. The electrons' smearing of 0.4 eV, with which the phonons were calculated, can hide a weak charge-density wave. For the sums over the Fermi surface, the phonons and their coupling were interpolated onto a much denser mesh.", "A transition temperature of zero means that none was found down to 0.1 K.", "It's in PBEsol since the DFT code's linear response in r²SCAN doesn't take spin–orbit coupling."], "caution": "Some of these results are doubtful; see the notes after them.", "structure": {"cell": {"a": 4.041, "c": 5.301}, "sites": [["Pt", "1a", 0, 0, 0], ["Te", "2d", "1/3", "2/3", 0.2569]], "relaxed_in": "r²SCAN+rVV10", "starting_structure": "a measured one from the Crystallography Open Database"}, "values": {"electron_phonon_coupling_lambda": 0.35, "lambda_by_the_element_that_moves": {"Pt": 0.11, "Te": 0.24}, "three_lowest_branches_share_of_lambda_percent": 47, "most_strongly_coupled_share_of_the_zone_that_gives_half_of_lambda_percent": 37, "superconducting_temperature_K": 0.0, "superconducting_temperature_at_other_mu_star_K": {"0.10": 0.22, "0.16": 0}, "superconducting_temperature_anisotropic_K": 0.0, "sommerfeld_coefficient_with_phonon_enhancement_mJ_per_K2_per_mol_of_formula_units": 4.4, "states_of_both_spins_at_fermi_level_per_eV_per_atom": 0.46, "plasma_energy_eV": 4.5, "root_mean_square_fermi_speed_1e6_m_per_s": 0.64, "coupling_weighted_logarithmic_mean_phonon_energy_meV": 12, "coupling_weighted_root_mean_square_phonon_energy_meV": 14, "lambda_times_mean_square_phonon_energy_meV2": 69, "phonon_energy_below_which_half_of_lambda_lies_meV": 14, "highest_phonon_energy_meV": 22}, "measured": ["Measured: plasma energy 3.43 eV (in the basal plane, 10 K, Drude-Lorentz fit to infrared conductivity).", "Measured: plasma energy 3.43 eV (in the basal plane, at 10 K, from infrared reflectivity, on a single crystal)."], "ground_state": {"method": "r²SCAN+rVV10", "program": "dft", "energy_above_hull_meV_per_atom": 0, "magnetic_order": "none"}, "notes_on_the_results": {"notes": ["The values aren't for the structure given, but for the one to which it relaxes again in PBEsol without dispersion forces or spin–orbit coupling, where its volume is 2.9% smaller and its cell's proportions change by 3%.", "The density of states is averaged over much less than 0.1 eV, and a mean over that range differs from it.", "With an eighth of the points on the mesh for the Fermi surface, λ comes out 8% lower. That is usually mostly the coarser mesh's own error, and no error bar. The full mesh's density of states is within 3% of the converged one. The phonons' own mesh wasn't refined. At q = (0.5, 0, 0) and q = (0.5, 0, 0.5) in the reciprocal axes of the cell that is given, where a distortion would double the primitive cell, the phonons are merely interpolated, so an instability there could be missed."]}, "run_times": {"this_property": ["PBEsol single point (3 atoms, 144 k-points): 6 s on 4 vCPUs (AMD EPYC).", "PBEsol relaxation (3 atoms, 486 k-points, 7 steps): 12 s on 4 vCPUs (AMD EPYC).", "PBEsol relaxation (3 atoms, 3,757 k-points, 5 steps): 12 s on 16 vCPUs (AMD EPYC).", "PBEsol+SOC DFPT electron–phonon coupling with its ground state, Boltzmann resistivity and Eliashberg equations (3 atoms, 486 k-points, 18-point q-mesh, 9,216-point fine k- and q-mesh): 22 min on 60 vCPUs (Intel Xeon).", "Together these used 22 vCPU-hours."]}}